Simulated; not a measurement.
{"formula": "C20H22Br2N2O2", "space_group": "P-1", "property": "spin–orbit splittings at the band edges", "method": {"name": "r²SCAN with spin–orbit coupling", "program": "dft", "known_error": "In our tests on 11 semiconductors with no atom heavier than tellurium, r²SCAN's split-off energies were typically 5% under the measured ones (in Carrier and Wei, arXiv:cond-mat/0403409), while its gaps are usually too narrow, and its spin splittings have had only one test against measurement (Sakano et al., arXiv:1205.3005)."}, "notes": ["The bands, and so the gap, were made self-consistent with spin–orbit coupling, with no atom moved.", "The crystal has an inversion, which with time reversal keeps every level twofold, so no band's spins are split.", "Coordinates of k are in the reciprocal axes of the conventional cell.", "The remaining notes are on the crystal's structure and ground state.", "In a crystal of molecules, the gap in r²SCAN+rVV10 was typically 35 to 45% narrower than by G₀W₀ in our tests."], "structure": {"cell": {"a": 7.362, "b": 8.013, "c": 9.119, "alpha": 109.45, "beta": 106.61, "gamma": 99.13}, "sites": [["C", "2i", 0.0676, 0.0251, 0.4562], ["C", "2i", 0.0949, 0.1778, 0.8401], ["C", "2i", 0.1089, 0.869, 0.7477], ["C", "2i", 0.1958, 0.2102, 1.0018], ["C", "2i", 0.2156, 0.8937, 0.9109], ["C", "2i", 0.2587, 0.0686, 0.0433], ["C", "2i", 0.2785, 0.7482, 0.9447], ["C", "2i", 0.3616, 0.0925, 0.2083], ["C", "2i", 0.3796, 0.7761, 0.1065], ["C", "2i", 0.4196, 0.9481, 0.238], ["H", "2i", 0.0394, 0.2786, 0.7993], ["H", "2i", 0.0688, 0.7384, 0.6423], ["H", "2i", 0.1553, 0.1694, 0.5218], ["H", "2i", 0.165, 0.9356, 0.4476], ["H", "2i", 0.2243, 0.3445, 0.0993], ["H", "2i", 0.2487, 0.6178, 0.8423], ["H", "2i", 0.3185, 0.4808, 0.589], ["H", "2i", 0.3965, 0.2253, 0.3098], ["H", "2i", 0.4314, 0.6671, 0.1344], ["H", "2i", 0.4996, 0.9669, 0.365], ["H", "2i", 0.5003, 0.4147, 0.6448], ["O", "2i", 0.3776, 0.4244, 0.6637], ["N", "2i", 0.051, 0.0065, 0.7157], ["Br", "2i", 0.2005, 0.5918, 0.387]], "relaxed_in": "r²SCAN+rVV10", "starting_structure": "a measured one from the Crystallography Open Database"}, "values": {"r²SCAN_gap_without_the_coupling_eV": 2.42, "r²SCAN_gap_with_the_coupling_eV": 2.33, "valence_top_at": "zone-boundary point k = (0, 0.5, 0)", "conduction_bottom_at": "zone-boundary point k = (0.5, −0.5, 0)", "valence_spin_splitting_meV": 0, "valence_spin_splitting_coefficient_α_eV_Å": 0, "conduction_spin_splitting_meV": 0, "conduction_spin_splitting_coefficient_α_eV_Å": 0}, "ground_state": {"method": "r²SCAN+rVV10", "program": "dft", "energy_above_hull_meV_per_atom": 168, "magnetic_order": "none"}, "notes_on_the_results": {"notes": ["Without the coupling, neither edge is a threefold level that lies clear of the other bands, so no split-off energy is given."]}, "run_times": {"this_property": ["r²SCAN single point, 2 runs (48 atoms): 7 s (3×3×3 k-mesh) and 31 s (100 k-points) on 16 vCPUs (Intel Xeon).", "r²SCAN single point with band energies, 3 runs (48 atoms, 3×3×3 k-mesh): from 13 s (bands at 46 k-points) to 22 s (bands at 126 k-points) on 16 vCPUs, summing to 48 s.", "r²SCAN+SOC single point with band energies (48 atoms, 3×3×3 k-mesh, with a search for the band edges over many further k-points): 15 s on 16 vCPUs (AMD EPYC).", "Together these used 27 vCPU-minutes."]}}